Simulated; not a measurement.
{"film": "amorphous In–Ga–Zn oxide (In:Ga:Zn = 10:1:1)", "defect": "an oxygen vacancy", "series": "Oxygen vacancies in amorphous In–Ga–Zn oxide (In:Ga:Zn = 10:1:1), from site to site", "method": "Plane-wave PAW DFT in our DFT code, at the one k-point (¼, ¼, ¼) and at the film's own fixed lattice. r²SCAN found the structures, with the middle of a smooth cutoff at 330 eV in the searches and then at 540 eV. HSE06, DD-PBE0 and HISS are single points at those structures, at 510 eV. DD-PBE0 has 1/ε∞ = 0.25 of exact exchange, by the film's calculated ε∞, and HISS is a double range-separated hybrid. An even number of electrons was relaxed without spin, and then tested for a lower magnetic state in r²SCAN, but in the hybrids only at saddles with a narrow gap. \"HSE06, relaxed\" is no single point, but has each structure converged again in HSE06. At each charge DFT relaxed starting structures about the site, and for a full shell that stayed there a learned potential proposed more. The lowest form at the site was taken, which needn't be the lowest in the cell. Where hops were searched, it then settled, step by step, into any lower minimum that it reaches with its electrons kept, either over less than 0.2 eV or, if that minimum is no hop away, by a way no higher than its lowest hop. Values are for the settled form unless they say otherwise. A vacancy lies at that O site of the perfect film which is left over when all O are matched to those by the least movement, so it can move while trapped electrons stay on some of the same metals. An ionised one often settles at another site, and its main level then includes that move. Annealing, which wasn't done, would let an ionised one find lower sites and the glass close up further about it, and so raise its levels. A formation energy has the Fermi level at the conduction edge, counts O from ½O₂ and H from ½H₂ at rest, and has Kumagai and Oba's correction for a charge's images. A level (q/q′) is the Fermi level at which those charges tie. Levels are counted from the same method's conduction edge in the perfect cell, with its atoms at rest, so a negative one is in the gap and a positive one in the band. That edge is at Γ, from a 2×2×2 mesh. Electrons that spread over more than a quarter of the atoms are the band's, and give no value. Atoms' shares and charges, lengths and harmonic wavenumbers are r²SCAN's. A free energy adds the ideal gas and three modes for each atom that comes or goes, and no other change in the film's vibrations or edges. To see whether the glass itself had relaxed, each full shell's form was undone, with any missing O put back in the best of up to 25 holes. A form one hop away wasn't, and may include such a gain. It's the end of one of the lowest few hops, and others may end lower. In, Ga and Zn count as bonded to O within 2.65, 2.35 and 2.5 Å, and to H within 2.45, 2.2 and 2.25. A bond to O is broken or made if it passes that by 0.15 Å on both sides. Coordinates are in Å from the O, the vacant site, the H or the middle of two H.", "film's_making": "The film is modelled by 7 cubic, periodic and stoichiometric cells of 177 atoms, with no surface and no hydrogen of their own. A learned potential cooled each from a melt, at 30 K/ps from 1,900 to 700 K, at no pressure. Most compositions were cooled more slowly, but those like this one then tend to crystallise. 1 more of this film's cells was dropped for beginning to crystallise. r²SCAN relaxed the cells to zero pressure, though a cube keeps a shear stress of about 1 GPa, and aged them: it put a vacancy (neutral, and +2) or a proton at each O, or a hydride beside each metal atom, relaxed, undid that and relaxed again, and kept any form that was over 0.04 eV lower with no O–O or metal–metal bond. A wider search can still find lower ones. A sputtered or ALD film isn't made so, and its structure may differ.", "known_errors": "At 34 sites r²SCAN's search was repeated with twice the effort and another seed. Of their 60 forms, 49 kept their energy within 0.05 eV. Seven came out lower, by up to 0.4 eV (about 30% of r²SCAN's gap), and four higher, by up to 0.75. Forms in five compositions were relaxed again in cells eight times as large, in r²SCAN at the lower cutoff and with no new search. Some bare vacancies then gave their electrons to the band, and fell by 0.4 to 1.5 eV (30% of r²SCAN's gap or more), so the small cell can hold forms that a film wouldn't. They were all three neutral ones whose filled level lay within 0.3 eV of the conduction edge, three of 13 from there to 0.7, and seven of nine at +1 within 0.6, but none of 13 deeper forms. With electrons kept at the defect, 39 levels moved by 0.05 eV (root mean square; 4% of that gap), and 81 formation energies by 0.06, but 20 others, in which more than five atoms move over 0.5 Å, by 0.18 (15%). At the same structures, 16 r²SCAN levels differed in VASP by 0.04 eV, and 40 formation energies by 0.07 (root mean squares; 3 and 5% of the gap). From each method's conduction edge, 29 levels lay on average 0.57 eV higher in r²SCAN than in the RPA with G₀W₀'s edge, and 0.40 higher in HSE06 (19 and 14% of G₀W₀'s gap). DD-PBE0's and HISS's differed from the RPA's by 2 and 5% of it (root mean squares), though their gaps are 17% wider. Where the ionised vacancy barely stays at its site, how far it settles depends on the search. ", "lab_check": "We found no measured thermodynamic level or formation energy of this defect in an amorphous film, so those and their trends with composition are unchecked. In crystalline ZnO, each method makes the vacancy deep, with no stable +1 charge, as is observed. Its filled level's depth there was 32% (1.0 eV) less than its absorption peak's energy in HSE06, which misses our bar of 0.8 eV, and 9 to 11% less in DD-PBE0 and HISS. With no bar set, 53 neutral vacancies' filled levels in amorphous InGaZnO₄ were compared with the mean optical depths of states in two sorts of transistor, which were put down to vacancies only by comparison with DFT. On average HSE06's were 17 and 31% too shallow, DD-PBE0's 36 and 13% too deep, and HISS's within 15%. HSE06's gap of amorphous InGaZnO₄ is 21% under measured ones, and DD-PBE0's and HISS's are 8 to 9% over.", "cell": {"atoms": "In60 Ga6 Zn6 O105", "side_Å": 13.36, "film's_density_g/cm³": 6.57}, "site": "cell 4, site 123 (In4), an O that was chosen at random, apart from its cell's others", "that_O_in_the_perfect_film": {"its_metals_(and_how_many_O_each_has)": "In at 2.15 Å (5 O), In at 2.17 Å (5 O), In at 2.27 Å (5 O), In at 2.33 Å (5 O)", "Bader_charge_e": -1.27, "electron's_potential_energy_over_the_mean_at_O_eV": -0.09, "atoms_within_3.5_Å_xyz": "O 0.00 0.00 0.00; In -0.69 2.04 -0.01; In -1.78 -1.24 -0.01; In 1.12 0.19 1.96; In 0.70 -1.04 -1.96; O -1.41 -0.78 -2.07; O 1.32 2.16 0.94; O 2.04 -1.56 1.44; O -1.90 -1.25 2.07; O -0.52 2.42 -2.08; O -0.46 0.97 3.07; O 1.47 -2.77 -1.21; O -2.85 1.84 0.33; O -1.19 -3.24 0.42"}, "cell's_gap_eV": {"r²SCAN": 1.03, "HSE06": 2.08, "DD-PBE0": 2.76, "HISS": 2.98, "HSE06, relaxed": 2.14}, "calculated_static_permittivity_in_the_correction": 14.6, "charges": [{"charge": "+2", "starting_structures": "27, of which 2 went to another place or bonding", "film's_change": {"furthest_move": "O by 1.33 Å", "move_over_0.5_Å": "1 O", "bonds_broken": "1 In–O and 1 Zn–O", "bonds_made": "2 In–O"}, "atoms_within_3.5_Å_xyz": "O -0.70 -0.09 -1.20; In -0.75 2.01 -0.07; In -1.88 -1.41 -0.10; O 1.17 1.88 0.91; In 0.92 -1.19 -2.06; In 1.20 0.15 2.29; O 1.90 -1.50 1.37; O -1.82 -1.18 1.95; O -0.49 2.54 -2.06; O -0.46 0.92 3.23; O -2.84 1.82 0.38; Zn -1.36 0.97 -2.97; O 1.56 -2.82 -1.11", "formation_energy_eV": {"r²SCAN": 2.13, "HSE06": 2.18, "DD-PBE0": 2.8, "HISS": 3.21, "HSE06, relaxed": 2.23}, "of_which_the_images'_correction_in_r²SCAN_eV": 0.35, "a_lower_form_one_hop_away": {"hop": "the vacancy moves", "barrier_in_r²SCAN_eV": 0.24, "formation_energy_eV": {"r²SCAN": 1.86, "HSE06": 1.92, "DD-PBE0": 2.54, "HISS": 2.92, "HSE06, relaxed": 1.98}}}, {"charge": "+1", "starting_structures": "3, of which 3 gave electrons to the conduction band", "no_form": "r²SCAN found none here, and the hybrids weren't tried."}, {"charge": "0", "starting_structures": "34, of which 17 gave electrons to the conduction band and 1 trapped their charge elsewhere in the film", "trapped_electrons": {"of_the_highest_filled_level": "In with 4 O has 17% (and gains 0.53 e), In with 4 O has 12% (and gains 0.37 e)", "closest_of_those_metals": "In–In at 3.05 Å, against 3.45 in the perfect film"}, "film's_change": {"furthest_move": "In by 0.72 Å", "move_over_0.5_Å": "1 In"}, "atoms_within_3.5_Å_xyz": "In -1.65 -1.08 0.04; In -0.83 1.86 0.07; O -1.03 -0.90 -2.02; In 1.18 0.17 2.22; O 1.27 1.97 0.96; O 1.98 -1.51 1.42; In 0.96 -1.53 -2.44; O -1.79 -1.21 2.14; O -0.50 2.35 -2.01; O -0.46 0.99 3.19; Zn -1.37 0.80 -3.00; O -1.21 -3.16 0.37; O 1.59 -2.84 -1.07", "trapped_electrons'_Kohn–Sham_level_eV": {"r²SCAN": 0.0, "HSE06": -0.33, "DD-PBE0": -0.94, "HISS": -0.64, "HSE06, relaxed": -0.62}, "formation_energy_eV": {"r²SCAN": 3.19, "HSE06": 3.0, "DD-PBE0": 3.04, "HISS": 3.52, "HSE06, relaxed": 2.96}}], "level_(+2/0)_from_the_conduction_edge_eV": {"r²SCAN": 0.53, "HSE06": 0.41, "DD-PBE0": 0.12, "HISS": 0.15, "HSE06, relaxed": 0.37}, "that_level_with_the_lower_forms_one_hop_away_eV": {"r²SCAN": 0.67, "HSE06": 0.54, "DD-PBE0": 0.25, "HISS": 0.3, "HSE06, relaxed": 0.49}, "stable_charge_at_the_conduction_edge,_before_any_hop": {"r²SCAN": "+2", "HSE06": "+2", "DD-PBE0": "+2", "HISS": "+2", "HSE06, relaxed": "+2"}, "those_methods_agree_on_it": true, "notes": ["At charge 0, in r²SCAN, the highest filled level lies over the conduction edge or within 0.3 eV of it, so in a larger cell the band may take its electrons.", "At charge 0, r²SCAN's search found a way under 0.2 eV high on which it gives electrons to the conduction band."], "note_on_the_runs": "A run of rough relaxations has up to four, with the time of all and the steps of the longest.", "run_times": ["rough r²SCAN relaxations of a search, in our DFT code, 21 runs (176 to 177 atoms): 78 to 432 s each on 8 vCPUs (AMD EPYC).", "relaxations with a learned potential, and not DFT, 2 runs (176 atoms): 8 to 11 s each on one shared H100.", "r²SCAN relaxation and single point, in our DFT code, 2 runs (176 atoms): 253 to 299 s each on 8 vCPUs (AMD EPYC).", "single points in HSE06, DD-PBE0, HISS, with the search for lower states, in our DFT code, 3 runs (176 to 177 atoms): 39 to 43 s each on one H200.", "HSE06 relaxation and single point, in our DFT code, 3 runs (176 to 177 atoms): 21 to 24 s each on one H200.", "the molecule O₂ in each method, in our DFT code (2 atoms): 82 s on one H200.", "r²SCAN force constants by finite differences, in our DFT code (177 atoms): 322 s on 8 vCPUs (AMD EPYC).", "rough r²SCAN relaxations of a search, in our DFT code (177 atoms): 9 s on one H200.", "r²SCAN relaxation and single point, in our DFT code (177 atoms): 12 s on one H200.", "single points in r²SCAN, HSE06, DD-PBE0, HISS, with the search for lower states, in our DFT code (177 atoms): 141 s on one H200.", "single points in HSE06, with the search for lower states, in our DFT code (177 atoms): 43 s on one H200."]}